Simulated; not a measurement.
{"formula": "InV9S12", "space_group": "R-3", "property": "effective masses", "method": {"name": "r²SCAN without spin–orbit coupling or phonons, as the bare bands' conductivity masses, averaged over each edge's carriers at 300 K", "program": "The DFT code and BoltzTraP2 26.3.1"}, "notes": ["A carrier's mass is the harmonic mean over directions.", "The distance to the next band is the least at one k-point, among the states within 0.1 eV of the edge.", "The masses are averaged over magnetic domains.", "Spin–orbit coupling on its heavy atoms can change the masses markedly.", "The moments are held in their order, which a real crystal may have lost at 300 K. Another order, even of nearly the same energy, can halve or double a heavy mass.", "The calculated cell is nearly 3 copies of a smaller one. That folds the bands, so the next band can be the same one, brought from another wavevector.", "The remaining notes are on the crystal's structure and ground state.", "A non-collinear magnetic order, of which none was calculated, may be lower.", "r²SCAN can choose the wrong magnetic order, or give one to a crystal that really has none."], "caution": "Some of these results are doubtful; see the notes after them.", "values": {"electron_mass_mₑ": 6.3, "electron_masses_by_direction_mₑ": {"in the ab plane": 6.3, "along c": 6.3}, "electron_density_of_states_mass_mₑ": 8.9, "effective_density_of_conduction_states_at_300_K_per_cm3": 6.7e+20, "distance_to_the_next_conduction_band_of_its_spin_eV": 0.08, "hole_mass_mₑ": 4.6, "hole_masses_by_direction_mₑ": {"in the ab plane": 3.8, "along c": 8.0}, "hole_density_of_states_mass_mₑ": 3.1, "effective_density_of_valence_states_at_300_K_per_cm3": 1.4e+20, "distance_to_the_next_valence_band_of_its_spin_eV": 0.04}, "structure": {"cell": {"a": 16.081, "c": 10.44}, "sites": [["In", "3a", 0, 0, 0], ["In", "3b", 0, 0, 0.5], ["V", "18f", 0.0497, 0.4584, 0.0847], ["V", "18f", 0.0545, 0.4595, 0.413], ["V", "18f", 0.0557, 0.4623, 0.7534], ["S", "18f", -0.0015, 0.6674, 0.0827], ["S", "18f", 0.0882, 0.8658, 0.5812], ["S", "18f", 0.0891, 0.8685, 0.9161], ["S", "18f", 0.0879, 0.8694, 0.2529]], "relaxed_in": "r²SCAN", "starting_structure": "a calculated one from the Alexandria database"}, "ground_state": {"method": "r²SCAN", "program": "dft", "energy_above_hull_meV_per_atom": 36, "magnetic_order": "antiferromagnetic", "kind_of_order_is_decided_in_this_method": false}, "notes_on_the_results": {"notes": ["The gap of these bands, 0.21 eV, is well under HSE06's, 1.02, but HSE06 can overstate the gaps of such compounds, so either may be the nearer.", "The real crystal may be a metal, without these band edges.", "The remaining notes are on the crystal's structure and ground state.", "The magnetic order is undecided, since the lowest states are too close to rank with confidence.", "In its magnetic order, a distortion strains the crystal by up to 0.4% and shifts atoms by up to 0.08 Å, which is averaged out in the structure that is given.", "Calculated moments can open a gap as narrow as this crystal's in one that is really a metal, as r²SCAN's do in TaSe₂, though a real gap may also be wider."], "on_the_method": {"known_error": "We have no test on magnets or on bands as narrow as its electrons' and holes', whose masses depend strongly on the functional, and whose real carriers often hop as small polarons."}}, "run_times": {"this_property": ["r²SCAN single point with band energies, 8 runs (44 atoms, 4×4×4 k-mesh, spin-polarised): from 1.9 min (bands at 1 k-point) to 12 min (bands at 160 k-points) on 16 vCPUs (Intel Xeon), summing to 59 min.", "BoltzTraP2, band interpolation and Boltzmann transport (44 atoms, 26 bands, 343 irreducible k-points): 12 s on 4 vCPUs (AMD EPYC).", "Together these used 16 vCPU-hours."]}}